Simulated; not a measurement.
{"formula": "SrClF", "space_group": "P4/nmm", "property": "relaxed structure and ground state", "method": {"name": "vdW-DF3-opt2", "program": "VASP 6.6.1", "in_general": "The crystal is relaxed with density functional theory in VASP, a plane-wave PAW code, using vdW-DF3-opt2, a nonlocal van der Waals functional, with spin. DFT starts from a learned potential's guess (PET-MAD or PET-OMat) where that lies near the starting structure, and from the starting structure too where the guess goes far. A few collinear magnetic orders are tried wherever a moment survives, and the relaxation keeps the starting symmetry unless such an order lowers it. All this is at 0 K, for perfectly ordered crystals, without zero-point energy, spin–orbit coupling or a Hubbard U. VASP gives the energies, forces and stresses, and our own optimiser moves the atoms and the cell, with the stress corrected for the finite cutoff."}, "structure": {"origin_choice": 2, "cell": {"a": 4.1, "c": 6.94}, "sites": [["Sr", "2c", 0.25, 0.25, 0.2023], ["Cl", "2c", 0.25, 0.25, 0.6435], ["F", "2a", 0.75, 0.25, 0]], "relaxed_in": "vdW-DF3-opt2", "starting_structure": "a measured one from the Crystallography Open Database", "before_relaxation": {"space_group": "P4/nmm", "origin_choice": 2, "cell": {"a": 4.126, "c": 6.958}, "sites": [["Sr", "2c", 0.25, 0.25, 0.2015], ["Cl", "2c", 0.25, 0.25, 0.6429], ["F", "2a", 0.75, 0.25, 0]]}}, "values": {"volume_Å3_per_atom": 19.44, "density_g_per_cm3": 4.04, "formation_energy_eV_per_atom": -3.5, "band_gap_eV": 5.79, "least_direct_gap_eV": 5.79, "magnetic_order": "none"}, "measured": ["Measured at an unlisted temperature: a = 4.126 Å and c = 6.958 Å (Sauvage, Acta Crystallographica B, 1974; COD 9013892). The relaxed volume is 1.5% smaller. In the measured cell, the relaxed fractional coordinates put every atom within 0.01 Å of its measured place."], "notes_on_the_results": {"notes": ["Relaxed SrClF: space group P4/nmm, 6 atoms in the primitive cell, 19.44 Å³ per atom, 4.04 g/cm³", "Neighbours: Sr has 4 F at 2.48 Å and 5 Cl (1 at 3.06 and 4 at 3.09 Å). Cl has 5 Sr (1 at 3.06 and 4 at 3.09 Å). F has 4 Sr at 2.48 Å.", "Formation energy: −3.500 eV per atom, from fcc Sr (space group Fm-3m), Cl₂ molecules and F₂ molecules.", "Magnetism: no moments survive from a start with parallel spins.", "Band gap (vdW-DF3-opt2): 5.79 eV, direct, at Γ."]}, "run_times": {"this_calculation": ["VASP, vdW-DF3-opt2 single point, 2 runs (6 atoms): 27 s (75 k-points, spin-polarised, light settings) and 31 s (150 k-points) on 16 vCPUs (AMD EPYC).", "The learned potential PET-OMat, finite-difference Hessian to precondition DFT's relaxation (6 atoms): 6 s on 4 vCPUs (AMD EPYC).", "VASP, vdW-DF3-opt2 relaxation (6 atoms, 75 k-points, 3 steps): 47 s on 16 vCPUs (AMD EPYC).", "VASP, vdW-DF3-opt2 single point with band energies (6 atoms, 72 k-points, bands at 66 k-points): 41 s on 16 vCPUs (AMD EPYC).", "Together these used 39 vCPU-minutes."]}}